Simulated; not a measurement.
{"formula": "Ga2Se3", "space_group": "Cc", "property": "point defect", "of": {"defect": "interstitial Ga"}, "method": {"name": "r²SCAN supercell at one k-point, searched from several starting structures in PBEsol, corrected for its size, and set against HSE06's band edges", "program": "VASP 6.6.1, with our DFT code for the band edges and the permittivity, and pydefect 0.10.1 for the correction", "known_error": "This sort of defect wasn't checked systematically, but donors' levels deeper than 0.1 eV were 0.4 eV from measured ones on average, and anion vacancies' 0.6 eV; formation energies were 0.5 eV off for Schottky and Frenkel pairs, nearly all in halides, and a like calculation of neutral oxygen vacancies was 0.8 eV off."}, "notes": ["Charges from +3 to −1 were calculated, in a supercell of 50 atoms whose images lie 10.9 Å apart. There, at one mean-value k-point, away from Γ, VASP relaxed 16 defect structures with PBEsol, and then, with r²SCAN, the best at each charge that the defect held. A relaxation stops, often at its first step in the second functional, once it is predicted to gain under 4 meV more in the first or 8 meV in the second, and that gain is counted. One that runs out of steps may have up to 50 meV left. The size correction (after Kumagai and Oba) uses a static permittivity of 9.5 to 12.0 by axis.", "The remaining notes are on the crystal's structure and ground state.", "The gap in r²SCAN is typically 20 to 30% too narrow, by our tests."], "caution": "The crystal's structure or ground state is in some doubt; see the notes after the results.", "structure": {"cell": {"a": 6.727, "b": 11.829, "c": 6.696, "beta": 108.6}, "sites": [["Ga", "4a", 0, 0.085, 0], ["Ga", "4a", 0.032, 0.2514, 0.5036], ["Se", "4a", 0.1342, 0.4146, 0.3631], ["Se", "4a", 0.145, 0.2565, 0.8898], ["Se", "4a", 0.1617, 0.0782, 0.3849]], "relaxed_in": "r²SCAN", "starting_structure": "a measured one from the Crystallography Open Database"}, "values": {"host_band_gap_eV": 2.11, "stable_charges": [3, 1, 0, -1], "transition_levels": [{"charges": "+3/+1", "above_valence_band_eV": 0.99, "below_conduction_band_eV": 1.12}, {"charges": "+1/0", "above_valence_band_eV": 1.87, "below_conduction_band_eV": 0.24}, {"charges": "0/-1", "above_valence_band_eV": 1.98, "below_conduction_band_eV": 0.13}], "formation_energy_with_fermi_level_at_valence_band_top_eV": {"+3": -1.03, "+2": 0.1, "+1": 0.96, "0": 2.83, "-1": 4.81}, "formation_energy_with_fermi_level_in_mid_gap_eV": 2.01, "growth_for_these_energies": {"favours_the_defect": "most", "chemical_potentials_from_elements_at_0_K_eV": {"Ga": -0.66}, "in_equilibrium_with": ["solid Ga₇Se₁₀ (structure by analogy)"]}, "opposite_growth": {"chemical_potentials_from_elements_at_0_K_eV": {"Ga": -1.76}, "in_equilibrium_with": ["elemental Se"], "adds_to_formation_energy_eV": 1.1}, "unpaired_electrons": {"+3": 0, "+1": 0, "0": 1, "-1": 0}, "capture_of_a_carrier": {"charge_before": 2, "captures": "hole", "zero_phonon_line_eV": 1.13, "relaxation_energy_eV": 0.47, "mean_phonon_energy_meV": 21, "huang_rhys_factor": 22.2, "classical_barrier_to_nonradiative_capture_eV": 0.23, "emission_peak_if_radiative_eV": 0.65, "emission_width_at_300_K_eV": 0.38}}, "ground_state": {"method": "r²SCAN", "program": "our DFT code", "energy_above_hull_meV_per_atom": 0, "magnetic_order": "none"}, "notes_on_the_results": {"notes": ["Aligned by the mean electrostatic potential, HSE06's valence-band top lies 0.29 eV below r²SCAN's, and its conduction-band bottom 0.22 eV above r²SCAN's, whose gap is 1.60 eV with the supercell's settings. Unless it is said below, a deep level stays put while those edges move, so its depth changes by that edge's shift.", "The level (+3/+1) takes more than one electron at once (negative U), and there the charge +2 lies 0.14 eV higher.", "At a charge of +3, it has 4 Se at 2.41 to 2.47 Å. At a charge of +1, it has 5 Se at 2.52 to 2.96 Å and 1 Ga at 2.92 Å. At a charge of 0, with one unpaired electron and 39% of the atoms' spin on two Ga, it has 3 Se at 2.44 to 2.64 Å and 1 Ga at 2.45 Å, and one Se atom has moved 0.7 Å away from it. At a charge of −1, it has 1 Ga at 2.47 Å and 3 Se at 2.48 to 2.68 Å, and one Se atom has moved 0.8 Å away from it.", "From its element at 0 K, whatever else that would form, it costs 0.66 eV less.", "At a charge of +2 the defect can capture a hole from the valence-band top, which frees 1.13 eV. The atoms then move, by 3.4 amu^½ Å in mass-weighted distance, and give 0.47 eV to phonons, so the emission peaks at 0.65 eV. Of that relaxation, 0.07 eV is the correction for the cell's size, mostly for the ions' polarisation beyond it. The motion and its forces are only those within the cell. By the forces that set off that motion, the phonons' mean energy is 21 meV, and so the Huang–Rhys factor is 22. That makes the band 0.24 eV wide at half its height in the cold, and 0.38 eV at 300 K. The two states' parabolas cross 0.23 eV up, which is the classical barrier to capture without light. Any error in HSE06's gap passes into these energies. This capture is at the level (+3/+2), 1.13 eV above the valence-band top and 0.98 eV below the conduction-band bottom. That isn't among the levels above, since the state at a charge of +2 misses being stable by 0.14 eV where it comes nearest. In that state, with one unpaired electron and 51% of the atoms' spin on one Ga and one Se, it has 4 Se at 2.54 to 2.61 Å. Stiff modes rule the phonons' mean energy, so the Huang–Rhys factor is a lower bound. In our tests in GaN, this method's emission peaks were 0.15 to 0.9 eV too low.", "With the Fermi level less than 0.34 eV above the valence-band top its energy is below zero, so it would form until it had pushed the Fermi level back.", "The size correction reaches 1.9 eV, so the energy at a charge of +3 is less sure. The level (0/−1) lies inside r²SCAN's own conduction band, and would leave the gap if it moved with that edge to HSE06's. The charge 0 is stable by only 0.05 eV, which is within this method's error, so it may not be stable at all. Each charge's spin was chosen in PBEsol, at a k-point that splits degenerate levels, so a higher one may be the true one. Only its likeliest places were calculated, so a lower one may have been missed. Only the nearest neighbours are listed, so longer bonds may be left out.", "The remaining notes are on the crystal's structure and ground state.", "Only estimates put some other structures of this formula higher, so one may still be lower. They rest partly on a stored DFT result in VASP's r²SCAN, shifted by a fit to the scale of our DFT code's r²SCAN, and partly on a structure that a learned potential relaxed, and DFT didn't."]}, "run_times": {"this_property": ["Our DFT code, r²SCAN single point (10 atoms, 36 k-points): 5 s on 4 vCPUs (AMD EPYC 9R05).", "Our DFT code, HSE06 single point with band energies (10 atoms, 36 k-points, bands at 1 k-point): 69 s on 16 vCPUs (AMD EPYC).", "Our DFT code, r²SCAN single point with band energies (10 atoms, 80 k-points, bands at 4 k-points): 47 s on 4 vCPUs (Intel Xeon).", "Our DFT code, r²SCAN DFPT Γ-point phonons, permittivity and Born charges with their ground state (10 atoms, 4×4×4 k-mesh, 6×6×6 k-mesh for the density and further k-points of its own for the field's response): 2.1 min on 16 vCPUs (AMD EPYC).", "pydefect, finite-size charge corrections, 20 runs: 2 to 4 s each on 4 vCPUs, summing to 49 s.", "Its runs, timed or not, include those on the perfect crystal, and any on an element, but not those behind its hull of competing phases."]}}